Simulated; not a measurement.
{"material": "amorphous SiO₂/largely crystalline HfO₂ with an oxide layer of 50% Eu and 50% Rb", "family": "dipole layers between amorphous silica and largely crystalline hafnia", "design": {"dopant": "Eu", "codopant": "Rb", "share": 50}, "added_cations_1e14_per_cm2": {"Eu": 3.63, "Rb": 3.63}, "method": "Learned potentials made this structure. NEP89 quenched the two films, and PET-MAD relaxed them, and then, with every mass set to 25 u, melted the middle of the stack at 5000 K, held it at 3200 K for 4.5 ps, cooled it to 1400 K in 9 ps and then to 100 K, and relaxed it. r²SCAN in VASP at 420 eV (PAW, Γ point, dipole correction) then relaxed it for up to 12 steps, towards 0.12 eV/Å. Atoms tagged 0 stayed where the potentials put them, and those tagged 2 moved as one body. A threshold shift is the vacuum step of a blank, which is the same stack with a layer of HfO₂, less this stack's. The learned potential is poor for open 4f shells, so it melted Y in place of Eu, and only the DFT relaxation tells the two apart. There Eu is trivalent, with its 4f electrons held in the core, so their levels are left out of the gap. Our DFT code has no PAW file of Eu, Gd or Yb with 4f in the core, so VASP calculated these cells. The undoped ones are our DFT code's.", "check_against_measurements": "This method missed its check: for six elements, differences between mean shifts were 0.32 V off, where 0.25 was allowed and predicting no change gives 0.44. That supports a large change's direction, and not its size. The other quantities are unchecked. No measured shift was compared for Eu. No measured shift was compared for Rb.", "limits": "There is no silicon channel, gate metal or fixed charge, and the layer was put at the interface by hand. The potentials have no explicit long-range electrostatics. PET-MAD's energies favour large dipoles more than r²SCAN's do, so it probably exaggerates differences between layers. The slab's free faces can set its gap. The melt's height is fixed by an assumed volume for each oxide, which the added thickness mostly repeats.", "note": "This is one small glass. Its step scatters from glass to glass by 0.6 to 1.2 V, depending on the layer, so only the mean of many is a prediction. A state's shares are of its weight inside VASP's PAW spheres, and another division would give other shares.", "zero_of_the_shifts": "The blank only adds HfO₂ to HfO₂, which should shift nothing, yet its vacuum step lies 0.26 ± 0.05 V from that of the stack with no layer, for an unknown cause. So the zero of these shifts is unsure by about that much, and those from the blank were mostly more negative than the measured ones.", "threshold_shift_of_all_cells_V": {"mean": -1.35, "standard_error": 0.097, "cells": 124, "mean_from_the_stack_with_no_layer": -1.085}, "r2SCAN": {"vacuum_step_hafnia_less_silica_eV": 0.418, "slab_gap_eV": 3.334, "highest_filled_state_shares": {"O": 0.92, "Si": 0.0, "Hf": 0.01, "Eu": 0.07, "Rb": 0.0}, "lowest_empty_state_shares": {"O": 0.47, "Si": 0.52, "Hf": 0.0, "Eu": 0.01, "Rb": 0.0}, "threshold_shift_V": -1.684, "largest_force_left_eV_per_angstrom": 0.111, "dopants": {"Eu": {"effective_coordination_number": 5.13, "oxygen_bond_angstrom": 2.316, "share_of_its_oxygens_on_Si": 0.44, "share_of_its_oxygens_on_Hf": 0.72}, "Rb": {"effective_coordination_number": 5.61, "oxygen_bond_angstrom": 2.93, "share_of_its_oxygens_on_Si": 0.62, "share_of_its_oxygens_on_Hf": 0.52}}, "Si_O_Si_bridges": 42, "oxygens_on_one_Si": 12, "O_O_bonds": 0}, "structure_from_the_learned_potentials": {"cell_angstrom": [10.5, 10.5, 29.0], "elements": "O O Si O O O O O O Si Si O Si Si Si O O O Si O O O Si O O O Si Si O O Si O O O Si O Si O O Si O O O O O Si O Si O Si Si O O Si Si Si O O O O O Si O O O O Si Si O O O O Hf O O Hf Hf O O Hf O O O Hf O O O O O O O O O Hf O O O Hf Hf O O Hf O Hf O O Hf O Hf O Hf O O O Hf O Hf Hf O O O O O Hf Hf O Hf Hf Hf Hf O O O O O O Hf O O O O Hf O O O Eu O O Rb Eu Rb Eu O Eu O Rb O O O Rb", "tags": "0111101110000010111110111110000101101110001000100110001101101110110101012112212111112221121122221122211112222121211112222211211211111122112222221111111111111111", "positions_angstrom": [[4.499, 5.243, 7.888], [3.744, 3.856, 10.186], [6.668, 3.717, 11.353], [6.138, 7.0, 12.036], [2.375, 9.623, 11.931], [5.368, 9.921, 7.718], [6.211, 4.539, 9.987], [1.848, 2.24, 9.566], [10.245, 9.062, 11.405], [0.792, 3.009, 8.538], [7.914, 2.068, 6.264], [8.447, 5.785, 8.397], [2.76, 0.124, 5.524], [0.438, 2.083, 5.753], [8.18, 7.036, 9.422], [2.792, 8.955, 5.11], [1.087, 5.506, 15.086], [9.211, 8.251, 9.057], [0.812, 10.014, 12.238], [8.562, 6.571, 10.93], [0.569, 1.05, 11.686], [0.823, 3.657, 5.369], [5.47, 7.587, 10.688], [6.116, 0.904, 9.76], [8.503, 0.108, 10.089], [0.373, 10.453, 9.324], [3.824, 2.846, 11.535], [3.788, 9.513, 7.911], [1.086, 4.467, 7.819], [6.609, 2.054, 5.259], [2.963, 7.455, 5.941], [6.653, 7.651, 9.534], [4.731, 3.863, 5.634], [7.647, 2.452, 11.122], [4.686, 4.997, 9.507], [4.02, 1.155, 5.105], [4.504, 5.754, 16.515], [4.817, 8.99, 11.22], [10.423, 2.976, 14.036], [8.201, 5.135, 6.94], [9.337, 1.757, 5.511], [6.716, 5.608, 6.371], [2.764, 3.266, 12.643], [8.079, 3.522, 6.968], [2.84, 0.066, 7.143], [6.01, 0.874, 8.133], [5.342, 3.17, 12.094], [5.057, 2.26, 5.791], [9.622, 5.495, 6.17], [0.552, 1.375, 10.111], [7.321, 0.841, 10.93], [3.342, 8.028, 7.418], [1.396, 0.926, 5.063], [5.08, 5.308, 6.358], [3.626, 10.102, 10.955], [7.634, 6.411, 12.282], [7.493, 1.018, 7.454], [3.838, 1.182, 11.281], [3.552, 2.987, 16.648], [1.676, 6.366, 5.958], [4.385, 6.486, 10.165], [10.176, 2.13, 15.338], [10.056, 2.64, 9.579], [4.261, 6.503, 5.56], [3.295, 9.769, 9.428], [8.243, 7.15, 13.543], [0.707, 5.04, 6.307], [9.671, 9.53, 9.931], [0.707, 1.94, 7.335], [5.129, 7.265, 16.289], [5.08, 1.998, 7.404], [7.244, 0.06, 12.326], [9.111, 4.664, 22.398], [5.724, 9.756, 20.334], [8.962, 1.254, 18.402], [3.86, 2.077, 23.503], [7.36, 2.078, 23.505], [6.955, 9.534, 15.627], [5.609, 6.026, 23.878], [2.263, 8.946, 18.357], [3.524, 7.936, 19.506], [6.318, 7.291, 18.823], [8.766, 7.085, 19.816], [0.497, 9.914, 15.906], [0.356, 8.8, 22.122], [9.112, 3.222, 23.927], [3.859, 8.8, 22.119], [1.982, 10.158, 20.151], [6.032, 1.094, 18.397], [3.864, 6.078, 21.92], [6.438, 2.023, 16.094], [0.825, 7.432, 18.549], [7.354, 8.799, 22.12], [9.104, 9.912, 22.405], [7.358, 6.08, 21.92], [9.105, 0.778, 23.877], [0.568, 10.139, 17.932], [0.125, 6.105, 19.804], [5.607, 9.916, 22.408], [7.364, 3.55, 22.111], [2.109, 3.219, 23.921], [9.393, 3.23, 18.469], [4.077, 2.606, 19.229], [5.412, 2.926, 17.561], [0.269, 4.872, 18.165], [0.36, 6.08, 21.918], [5.612, 4.666, 22.396], [5.608, 0.781, 23.884], [0.356, 7.323, 23.508], [9.619, 3.121, 16.505], [3.858, 7.324, 23.508], [3.623, 10.367, 17.976], [9.104, 8.468, 23.932], [5.62, 5.069, 20.195], [7.357, 5.533, 19.203], [9.101, 9.845, 20.341], [7.462, 8.703, 19.899], [0.358, 2.077, 23.502], [2.107, 6.024, 23.874], [3.862, 3.548, 22.11], [2.108, 0.777, 23.875], [0.356, 0.829, 21.918], [9.566, 8.514, 15.777], [7.563, 0.629, 17.004], [7.354, 7.324, 23.509], [9.119, 4.621, 20.16], [0.128, 0.507, 19.671], [2.107, 9.911, 22.403], [6.98, 7.808, 16.871], [3.91, 6.112, 19.779], [2.141, 5.112, 20.188], [7.414, 3.638, 18.446], [1.961, 8.644, 16.275], [1.123, 1.43, 15.734], [3.865, 0.829, 21.92], [2.107, 8.467, 23.93], [4.419, 0.635, 19.557], [0.632, 2.404, 19.301], [7.355, 0.83, 21.921], [0.36, 3.549, 22.108], [5.605, 8.471, 23.937], [2.111, 4.663, 22.396], [9.108, 6.026, 23.876], [5.61, 3.224, 23.923], [5.76, 4.904, 17.132], [0.04, 6.585, 16.527], [3.932, 5.222, 15.127], [7.471, 4.766, 12.333], [3.153, 7.44, 13.879], [2.272, 3.767, 14.759], [4.265, 0.284, 15.295], [8.376, 9.397, 13.962], [3.435, 5.622, 17.811], [2.274, 3.576, 18.374], [7.651, 9.339, 18.04], [0.062, 4.454, 11.913], [9.142, 0.778, 15.429], [8.236, 6.291, 17.178], [0.404, 9.814, 13.759], [7.6, 4.324, 15.041]]}, "structure_after_r2SCAN": {"cell_angstrom": [10.5, 10.5, 29.0], "elements": "O O Si O O O O O O Si Si O Si Si Si O O O Si O O O Si O O O Si Si O O Si O O O Si O Si O O Si O O O O O Si O Si O Si Si O O Si Si Si O O O O O Si O O O O Si Si O O O O Hf O O Hf Hf O O Hf O O O Hf O O O O O O O O O Hf O O O Hf Hf O O Hf O Hf O O Hf O Hf O Hf O O O Hf O Hf Hf O O O O O Hf Hf O Hf Hf Hf Hf O O O O O O Hf O O O O Hf O O O Eu O O Rb Eu Rb Eu O Eu O Rb O O O Rb", "tags": "0111101110000010111110111110000101101110001000100110001101101110110101012112212111112221121122221122211112222121211112222211211211111122112222221111111111111111", "positions_angstrom": [[4.499, 5.243, 7.888], [3.768, 3.817, 10.12], [6.689, 3.66, 11.303], [6.205, 7.006, 12.028], [2.426, 9.549, 11.92], [5.368, 9.921, 7.718], [6.242, 4.488, 9.935], [1.881, 2.222, 9.519], [10.296, 9.03, 11.362], [0.792, 3.009, 8.538], [7.914, 2.068, 6.264], [8.447, 5.785, 8.397], [2.76, 0.124, 5.524], [0.438, 2.083, 5.753], [8.216, 7.027, 9.426], [2.792, 8.955, 5.11], [1.124, 5.31, 14.924], [9.259, 8.223, 9.037], [0.867, 9.954, 12.223], [8.587, 6.54, 10.925], [0.65, 0.988, 11.662], [0.823, 3.657, 5.369], [5.521, 7.566, 10.68], [6.12, 0.899, 9.747], [8.497, 0.051, 10.069], [0.376, 10.46, 9.287], [3.834, 2.791, 11.449], [3.788, 9.513, 7.911], [1.086, 4.467, 7.819], [6.609, 2.054, 5.259], [2.963, 7.455, 5.941], [6.691, 7.638, 9.517], [4.731, 3.863, 5.634], [7.683, 2.41, 11.082], [4.718, 4.97, 9.496], [4.02, 1.155, 5.105], [4.554, 5.538, 16.446], [4.861, 8.968, 11.175], [10.323, 2.712, 13.925], [8.201, 5.135, 6.94], [9.337, 1.757, 5.511], [6.716, 5.608, 6.371], [2.747, 3.201, 12.523], [8.079, 3.522, 6.968], [2.84, 0.066, 7.143], [6.01, 0.874, 8.133], [5.35, 3.103, 12.012], [5.057, 2.26, 5.791], [9.622, 5.495, 6.17], [0.596, 1.362, 10.106], [7.33, 0.806, 10.916], [3.342, 8.028, 7.418], [1.396, 0.926, 5.063], [5.08, 5.308, 6.358], [3.651, 10.053, 10.939], [7.668, 6.341, 12.278], [7.493, 1.018, 7.454], [3.846, 1.134, 11.216], [3.694, 2.752, 16.55], [1.676, 6.366, 5.958], [4.441, 6.447, 10.181], [10.201, 1.939, 15.286], [10.086, 2.636, 9.604], [4.261, 6.503, 5.56], [3.282, 9.728, 9.418], [8.31, 7.003, 13.56], [0.707, 5.04, 6.307], [9.7, 9.516, 9.905], [0.707, 1.94, 7.335], [5.159, 7.058, 16.236], [5.08, 1.998, 7.404], [7.215, 0.021, 12.298], [9.191, 4.423, 22.294], [5.804, 9.514, 20.242], [9.016, 1.051, 18.359], [3.939, 1.836, 23.399], [7.439, 1.837, 23.401], [6.985, 9.337, 15.605], [5.688, 5.785, 23.774], [2.334, 8.725, 18.308], [3.586, 7.696, 19.43], [6.381, 7.06, 18.775], [8.835, 6.844, 19.721], [0.575, 9.753, 15.886], [0.435, 8.559, 22.018], [9.192, 2.98, 23.823], [3.939, 8.558, 22.015], [2.05, 9.922, 20.07], [6.112, 0.866, 18.348], [3.943, 5.837, 21.816], [6.537, 1.809, 16.06], [0.903, 7.228, 18.512], [7.433, 8.557, 22.016], [9.184, 9.671, 22.301], [7.437, 5.838, 21.816], [9.184, 0.537, 23.773], [0.659, 9.951, 17.879], [0.193, 5.88, 19.728], [5.687, 9.675, 22.304], [7.443, 3.308, 22.007], [2.188, 2.978, 23.817], [9.451, 3.02, 18.422], [4.168, 2.359, 19.152], [5.517, 2.708, 17.517], [0.304, 4.669, 18.102], [0.439, 5.839, 21.814], [5.692, 4.425, 22.292], [5.688, 0.54, 23.78], [0.436, 7.082, 23.404], [9.712, 2.948, 16.461], [3.937, 7.083, 23.404], [3.715, 10.119, 17.915], [9.183, 8.226, 23.828], [5.681, 4.826, 20.1], [7.417, 5.312, 19.161], [9.181, 9.602, 20.248], [7.545, 8.468, 19.834], [0.437, 1.835, 23.398], [2.187, 5.783, 23.77], [3.941, 3.307, 22.006], [2.187, 0.536, 23.771], [0.435, 0.588, 21.814], [9.657, 8.383, 15.72], [7.618, 0.402, 17.004], [7.434, 7.082, 23.405], [9.182, 4.39, 20.089], [0.19, 0.288, 19.616], [2.187, 9.67, 22.299], [6.994, 7.602, 16.833], [3.973, 5.879, 19.699], [2.21, 4.882, 20.101], [7.481, 3.437, 18.367], [2.007, 8.447, 16.22], [1.182, 1.29, 15.671], [3.945, 0.588, 21.816], [2.187, 8.226, 23.826], [4.504, 0.396, 19.495], [0.658, 2.181, 19.257], [7.434, 0.588, 21.817], [0.439, 3.308, 22.004], [5.684, 8.229, 23.833], [2.191, 4.422, 22.292], [9.188, 5.785, 23.772], [5.69, 2.982, 23.819], [5.805, 4.681, 17.052], [0.082, 6.404, 16.447], [3.997, 5.032, 15.036], [7.457, 4.711, 12.294], [3.109, 7.235, 13.856], [2.34, 3.538, 14.702], [4.333, 0.095, 15.267], [8.424, 9.302, 13.934], [3.48, 5.404, 17.728], [2.336, 3.308, 18.282], [7.718, 9.107, 17.987], [0.085, 4.466, 12.053], [9.206, 0.579, 15.448], [8.257, 6.109, 17.074], [0.473, 9.73, 13.736], [7.66, 4.106, 14.988]]}, "run_times": ["melt and quench of 2 cells with the learned potential PET-MAD, 64 runs (160 atoms): 1,997 to 6,272 s each on 4 vCPUs (AMD EPYC, Intel Xeon).", "r²SCAN relaxation in VASP, 124 runs (160 atoms): 859 to 5,820 s each on 16 vCPUs (AMD EPYC, Intel Xeon).", "HSE06 single point in VASP, 4 runs (160 atoms): 1,174 to 1,704 s each on 16 vCPUs (AMD EPYC).", "r²SCAN relaxation in VASP, with no result as it passed its time limit: 24,004 s on 16 vCPUs (AMD EPYC)."]}